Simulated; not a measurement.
{"formula": "CsSb2S4", "space_group": "P-1", "property": "Seebeck coefficient against doping and temperature", "of": {"carriers": "electrons"}, "method": {"name": "Boltzmann equation at a constant relaxation time, on HSE06's bands with spin–orbit coupling, as our own script fitted them to its levels and r²SCAN's", "program": "The DFT code and BoltzTraP2 26.3.1", "known_error": "In our only tests with gaps over 1 eV in r²SCAN, on three oxides and TiCoSb, whose gaps reach 2.2 eV, it fell short of all 14 measured coefficients, typically by a third. Our checks add no k-points between the lines that a note describes, so a value can occasionally be off by several times what they show, above all where many bands cross near an edge, as in a supercell."}, "notes": ["Each mass is that of one parabolic band with as many electrons and the same conductivity or Seebeck coefficient.", "While one sign of carrier conducts, the coefficient depends on how the relaxation time changes with energy, and not on its length. The second set of values has scattering in proportion to the density of states, which in doped crystals missed measurements by more, nearly always falling short, and sometimes had the wrong sign.", "The highest power factor is sought among the dopings of 10¹⁷ to 10²¹ per cm³ that give the coefficient the carriers' own sign, and leave the Fermi level within 0.5 eV of the gap.", "Doping only moves the Fermi level in the static crystal's bands, which is crude at 10²¹ per cm³. Phonon drag and polarons are left out, and whether the crystal can be so doped or so heated isn't calculated.", "The remaining notes are on the crystal's structure and ground state.", "The gap in r²SCAN+rVV10 is typically 20 to 30% too narrow, by our tests."], "caution": "Some of these results are doubtful; see the notes after them.", "structure": {"cell": {"a": 6.383, "b": 6.738, "c": 9.598, "alpha": 80.46, "beta": 88.55, "gamma": 75.43}, "sites": [["Cs", "2i", 0.177, 0.1653, 0.0667], ["Sb", "2i", 0.1612, 0.1842, 0.5468], ["Sb", "2i", 0.4195, 0.5952, 0.6763], ["S", "2i", 0.0863, 0.4779, 0.7154], ["S", "2i", 0.2068, 0.8445, 0.4072], ["S", "2i", 0.3142, 0.928, 0.7644], ["S", "2i", 0.4084, 0.577, 0.0759]], "relaxed_in": "r²SCAN+rVV10", "starting_structure": "a calculated one from the Materials Project"}, "values": {"net_doping_per_cm3": [1e+18, 1e+19, 1e+20, 1e+21], "seebeck_coefficient_microvolt_per_K": {"300 K": [-480, -285, -112, -19], "600 K": [-566, -369, -180, -44], "900 K": [-615, -418, -224, -70]}, "seebeck_coefficient_with_scattering_by_density_of_states_microvolt_per_K": {"300 K": [-440, -244, -75, 1], "600 K": [-519, -322, -135, -5], "900 K": [-566, -368, -177, -17]}, "seebeck_coefficient_by_axis_microvolt_per_K": {"best conducting": {"300 K": [-480, -284, -112, -21], "600 K": [-567, -369, -182, -46], "900 K": [-617, -419, -227, -70]}, "second": {"300 K": [-474, -278, -105, -13], "600 K": [-559, -362, -179, -33], "900 K": [-615, -418, -228, -63]}, "third": {"300 K": [-502, -305, -121, 10], "600 K": [-572, -373, -169, -25], "900 K": [-599, -400, -198, -74]}}, "conductivity_over_relaxation_time_1e18_per_ohm_m_s": {"300 K": [0.049, 0.49, 4.6, 29], "600 K": [0.044, 0.44, 4.2, 28], "900 K": [0.04, 0.39, 3.8, 26]}, "conductivity_over_relaxation_time_by_axis_1e18_per_ohm_m_s": {"best conducting": {"300 K": [0.11, 1.1, 11, 71], "600 K": [0.1, 1.0, 9.8, 68], "900 K": [0.093, 0.92, 8.9, 64]}, "second": {"300 K": [0.021, 0.21, 1.8, 13], "600 K": [0.018, 0.18, 1.6, 12], "900 K": [0.015, 0.15, 1.5, 11]}, "third": {"300 K": [0.012, 0.12, 1.3, 2.8], "600 K": [0.012, 0.12, 1.2, 3.3], "900 K": [0.01, 0.1, 0.95, 3.8]}}, "undoped_seebeck_coefficient_microvolt_per_K": {"900 K": -417}, "undoped_seebeck_coefficient_with_scattering_by_density_of_states_microvolt_per_K": {"900 K": -788}, "undoped_seebeck_coefficient_by_axis_microvolt_per_K": {"best conducting": {"900 K": -819}, "second": {"900 K": 395}, "third": {"900 K": 53}}, "undoped_conductivity_over_relaxation_time_1e18_per_ohm_m_s": {"900 K": 5.2e-05}, "undoped_conductivity_over_relaxation_time_by_axis_1e18_per_ohm_m_s": {"best conducting": {"900 K": 9.9e-05}, "second": {"900 K": 3.8e-05}, "third": {"900 K": 2e-05}}, "undoped_carriers_of_each_sign_per_cm3": {"900 K": 900000000000000.0}, "fermi_level_above_the_conduction_band_bottom_eV": {"300 K": [-0.08, -0.02, 0.07, 0.35], "600 K": [-0.22, -0.1, 0.04, 0.34], "900 K": [-0.38, -0.2, 0.0, 0.32]}, "conductivity_mass_in_electron_masses": {"300 K": [0.58, 0.58, 0.61, 0.97], "600 K": [0.63, 0.64, 0.67, 1.0], "900 K": [0.71, 0.72, 0.75, 1.1]}, "seebeck_mass_in_electron_masses": {"300 K": [0.9, 0.9, 0.89, 0.63], "600 K": [0.88, 0.88, 0.87, 0.73], "900 K": [0.86, 0.86, 0.85, 0.8]}, "highest_power_factor_over_relaxation_time_1e10_W_per_m_K2_s": {"300 K": 5.9, "600 K": 14, "900 K": 21}, "doping_at_that_power_factor_per_cm3": {"300 K": 6e+19, "600 K": 1e+20, "900 K": 2e+20}, "seebeck_coefficient_at_that_power_factor_microvolt_per_K": {"300 K": -141, "600 K": -157, "900 K": -165}, "gap_of_these_bands_eV": 1.91}, "ground_state": {"method": "r²SCAN+rVV10", "program": "dft", "energy_above_hull_meV_per_atom": 0, "magnetic_order": "none"}, "notes_on_the_results": {"notes": ["The bands are r²SCAN's, corrected by a fit to HSE06's own levels at 37 k-points. Near the edges the fit misses a point that is left out of it by about 7 meV, on average.", "The bands have a gap of 1.91 eV, against a gap of 1.46 eV in r²SCAN with spin–orbit coupling.", "Within 0.3 eV of their bottom, the conduction bands have minima at the zone-boundary point k = (0.5, 0.5, 0) (one valley). Here k is in the reciprocal axes of the conventional cell. Valleys with a barrier of under 15 meV between them count as one. Where two bands cross, the interpolation can make the crossing look like a valley.", "The sums count the calculated bands' states within 1.2 eV of the band edges, with BoltzTraP2's limit on the Fermi function's argument (fd._FD_XMAX) set to 60. For the second set, our script finds the mean squared velocity at each energy in bins of 0.005 meV, on up to eight randomly shifted k-meshes.", "BoltzTraP2 interpolated the bands from 1,101 k-points that symmetry leaves distinct, and misses further points near the edges by about 1 meV. The crystal's lattice planes lie up to 9.5 Å apart, so each k-point near a band edge was put on a line of 12 across the zone, at right angles to those planes. As a check, the sums were repeated with lines of half as many, and with a Fourier series that is smoother from one line to the next, each time with other random shifts. That changes the given tables of Seebeck coefficients and conductivities by 5% or less, with a coefficient's size taken as at least 86 μV/K and at most 500.", "The undoped values hang on the gap, and the coefficient above all on the assumption that electrons and holes have the same relaxation time. At 900 K they hold only for a perfect crystal, since a real one's defects can outnumber so few carriers. At 300 and 600 K so few carriers cross the gap that they aren't given.", "The values without an axis are for grains of all orientations side by side. In so low a symmetry the axes are the conductivity's principal ones, which are found anew at each doping and temperature. It can conduct under 5% as well along the third as it does at best, so the coefficient there is of little use."]}, "run_times": {"this_property": ["r²SCAN single point (14 atoms, 24 k-points): 10 s on 4 vCPUs (AMD EPYC).", "r²SCAN single point (14 atoms, 120 k-points): 11 s on 16 vCPUs (AMD EPYC).", "r²SCAN single point with band energies, 2 runs (14 atoms, 24 k-points): 11 s (bands at 44 k-points) and 16 s (bands at 115 k-points) on 16 vCPUs (AMD EPYC).", "r²SCAN single point with band energies, 2 runs (14 atoms, 24 k-points, bands at 15 k-points): 13 to 15 s each on 4 vCPUs (AMD EPYC).", "r²SCAN+SOC single point with band energies, 7 runs (14 atoms, 24 k-points): from 13 s (bands at 7 k-points) to 55 s (bands at 61 k-points) on 16 vCPUs, summing to 4.2 min.", "Gaussian-process model of a hybrid's correction to the bands, 3 runs: 2 s each on 4 vCPUs (AMD EPYC), summing to 6 s.", "HSE06+SOC single point with band energies, 2 runs (14 atoms, 12 k-points, light settings): 2.1 min (bands at 12 k-points) and 2.2 min (bands at 18 k-points) on 16 vCPUs (AMD EPYC).", "r²SCAN+SOC single point with band energies, 7 runs (14 atoms, 24 k-points): from 44 s to 87 s (both of those: bands at 101 k-points) on 16 vCPUs (Intel Xeon), summing to 8.9 min.", "BoltzTraP2, band interpolation and Boltzmann transport, 3 runs (14 atoms, 9 bands): from 19 s to 21 s (both of those: 1,101 irreducible k-points) on 4 vCPUs (AMD EPYC), summing to 60 s.", "BoltzTraP2, band interpolation and search for valleys (14 atoms, 9 bands, 397 irreducible k-points): 5 s on 4 vCPUs (AMD EPYC).", "Together these used 4.9 vCPU-hours."]}}